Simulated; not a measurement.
{"formula": "BaSc2Se4", "space_group": "Cmcm", "property": "band gap", "method": {"name": "HSE06, without phonons or spin–orbit coupling, but for the values that name the coupling", "program": "dft", "known_error": "In our tests on 150 semiconductors to which it gave 1 to 4 eV, HSE06 missed the measured gap by 0.3 eV on average, and was up to about 1 eV too narrow in ionic ones."}, "notes": ["HSE06's band edges were sought on its k-mesh, at points where the ground state's bands lie at or near their edges, and where its own levels pointed to a narrower gap. So a place that symmetry doesn't fix is usually taken from those bands, and is only rough.", "The change that spin–orbit coupling makes to the gap is from HSE06 made self-consistent with it.", "In our tests on 16 gaps under 4 eV, HSE06 with the coupling was 0.2 eV narrower than measured on average, and it can be 1 eV narrower in an ionic crystal.", "Coordinates of k are in the reciprocal axes of the conventional cell."], "caution": "The crystal's structure or ground state is in some doubt; see the notes after the results.", "values": {"band_gap_eV": 1.34, "gap_type": "indirect", "valence_top_at": "Γ", "conduction_bottom_at": "zone-boundary point k = (0, 1, 0)", "least_direct_gap_eV": 1.74, "least_direct_gap_at": "near k = (0, 1, 0.25)", "band_gap_with_spin_orbit_eV": 1.22, "least_direct_gap_with_spin_orbit_eV": 1.7}, "structure": {"cell": {"a": 4.034, "b": 13.059, "c": 13.616}, "sites": [["Ba", "4c", 0, 0.1087, 0.25], ["Sc", "8f", 0, 0.3646, 0.0654], ["Se", "4a", 0, 0, 0], ["Se", "4c", 0, 0.4219, 0.25], ["Se", "8f", 0, 0.2659, 0.6074]], "relaxed_in": "r²SCAN+rVV10", "starting_structure": "a calculated one from the Alexandria database"}, "ground_state": {"method": "r²SCAN+rVV10", "program": "dft", "energy_above_hull_meV_per_atom": 38, "band_gap_eV": 0.87, "magnetic_order": "none"}, "notes_on_the_results": {"notes": ["The remaining notes are on the crystal's structure and ground state.", "The crystal lies 38 meV per atom above another structure of this formula, one built by analogy with a form of BaLu₂Se₄, in space group Pnma."]}, "run_times": {"this_property": ["HSE06 single point with band energies, 2 runs (14 atoms, bands at 4 k-points): 16 s (12 k-points) and 25 s (40 k-points) on 16 vCPUs (AMD EPYC).", "r²SCAN+SOC single point with band energies (14 atoms, 40 k-points, with a search for the band edges over many further k-points): 16 s on 16 vCPUs (AMD EPYC).", "HSE06+SOC single point with band energies (14 atoms, 12 k-points, bands at 1 k-point): 49 s on 32 vCPUs (AMD EPYC).", "r²SCAN single point, 2 runs (14 atoms): 10 s (24 k-points) and 22 s (108 k-points) on 4 vCPUs (AMD EPYC).", "r²SCAN single point with band energies (14 atoms, 80 k-points, bands at 85 k-points): 10 s on 16 vCPUs (AMD EPYC).", "r²SCAN single point with band energies (14 atoms, 80 k-points, bands at 22 k-points): 27 s on 4 vCPUs (AMD EPYC).", "Together these used 48 vCPU-minutes."]}}